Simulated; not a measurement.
{"formula": "Ba4Cu3TiO9", "space_group": "Pm-3n", "property": "relaxed structure and formation energy", "method": {"name": "r²SCAN+U (U = 3 eV on Cu and 1.4 eV on Ti)", "program": "dft", "known_error": "On oxides, oxysalts and halides of mono- and divalent Cu in our tests, each left out of the fit of its elements' energies, it missed measured formation enthalpies by 0.02 eV per atom on average. Its competing phases and elements may have used any of our builds. Put on one zero, their energies agreed within 0.13 meV per atom in nine of ten, but about one magnetic run in fifty ended in another state."}, "notes": ["A learned potential took the relaxation's first steps, and DFT finished it. No distortion of lower symmetry was looked for, except any that an order of spins or orbitals brings, so the crystal may be unstable against one.", "The hull is built from a list of measured and predicted phases of these elements, in the same method. Most of those were relaxed by a learned potential and then loosely by DFT, which in a few left the potential's cell as it was.", "The energies of the metals with a U, and of O₂, F₂ and Cl₂, each have a shift that is fitted to measured formation enthalpies.", "A label such as O1 counts that element's sites, in the structure's order.", "The formation energy is relative to bcc Ba, Cu's fitted energy, Ti's fitted energy and O₂'s fitted energy.", "Our list of phases has no other structure of this formula, so none was compared.", "The relaxed crystal is itself among the listed phases, one from the Materials Project.", "In our tests on ten oxides and oxychlorides of divalent Cu, the gap in r²SCAN with a U missed measured ones by 0.4 eV on average, and was from 1.0 too narrow to 0.4 too wide.", "r²SCAN+U can choose the wrong magnetic order, or give one to a crystal that really has none."], "caution": "Some of these results are doubtful; see the notes after them.", "structure": {"cell": {"a": 7.892}, "sites": [["Ba", "8e", 0.25, 0.25, 0.25], ["Cu", "6b", 0, 0.5, 0.5], ["Ti", "2a", 0, 0, 0], ["O", "6c", 0.25, 0, 0.5], ["O", "12f", 0.2528, 0, 0]], "relaxed_in": "r²SCAN+U (U = 3 eV on Cu and 1.4 eV on Ti)", "before_relaxation": {"source": "a calculated one from the Materials Project", "space_group": "Pm-3n", "cell": {"a": 7.974}, "sites": [["Ba", "8e", 0.25, 0.25, 0.25], ["Cu", "6b", 0, 0.5, 0.5], ["Ti", "2a", 0, 0, 0], ["O", "6c", 0.25, 0, 0.5], ["O", "12f", 0.2536, 0, 0]]}}, "values": {"formation_energy_eV_per_atom": -2.335, "energy_above_hull_meV_per_atom": 20, "band_gap_eV": 1.22, "gap_is_direct": false, "least_direct_gap_eV": 1.37, "density_g_per_cm3": 6.3, "volume_Å3_per_atom": 14.46, "magnetic_order": "antiferromagnetic", "kind_of_order_is_decided_in_this_method": true, "net_moment_μB_per_formula_unit": 0.0, "dimensions_of_bonding": 3, "is_polar": false, "nearest_neighbours_Å": {"Cu–O": 1.95, "Ti–O": 2.0, "Ba–O": 2.79}, "neighbours": {"Ba": "9 O at 2.79 Å", "Cu": "4 O (2 at 1.95 and 2 at 1.97 Å) [CuO₄ square]", "Ti": "6 O at 2.00 Å [TiO₆ octahedron]", "O1": "2 Cu at 1.97 Å (180° apart) and 4 Ba at 2.79 Å", "O2": "1 Cu at 1.95 Å, 1 Ti at 2.00 Å (Cu–O–Ti 180°) and 4 Ba at 2.79 Å"}, "shortest_distances_of_other_pairs_Å": {"Ba–Cu": 3.42, "Ba–Ti": 3.42, "Ba–Ba": 3.95, "Cu–Cu": 3.95, "Cu–Ti": 3.95}, "lowest_mixture_of_other_formulas": [{"formula": "BaCuO2", "space_group": "Cmcm", "share_of_atoms": 0.471, "formation_energy_eV_per_atom": -1.914, "structure_is_from": "the Materials Project"}, {"formula": "Ba2TiO4", "space_group": "P2_1/c", "share_of_atoms": 0.412, "formation_energy_eV_per_atom": -3.299, "structure_is_from": "the Materials Project"}, {"formula": "CuO", "space_group": "C2/c", "share_of_atoms": 0.118, "formation_energy_eV_per_atom": -0.813, "structure_is_from": "the Materials Project"}], "energy_above_that_mixture_meV_per_atom": 20}, "notes_on_the_results": {"notes": ["Through its 9 O, Ba shares faces with 6 Ba and 2 Ti, edges with 6 Cu, and corners with 9 Ba. Through its 4 O, Cu shares edges with 8 Ba, and corners with 2 Cu (Cu–O–Cu 180°) and 2 Ti. Through its 6 O, Ti shares faces with 8 Ba, and corners with 6 Cu.", "Occupations of the d shells' natural orbitals, out of 1 for each spin, with U = 3 eV on Cu and 1.4 eV on Ti: Cu, majority 1.00 × 3, 0.97 × 2 and minority 1.00 × 3, 0.97, 0.46; Ti, majority 0.29 × 2, 0.19 × 3 and minority 0.26 × 2, 0.19 × 3.", "The electrons with a U may settle in several states, and this is the lowest that a search found in this cell.", "The band gap is indirect, from R to Γ. The least direct gap lies at M."]}, "run_times": {"relaxation_and_ground_state": ["The learned potential PET-MAD, first guess at the structure, which DFT may not use (34 atoms): 11 s on 4 vCPUs (AMD EPYC).", "r²SCAN+U single point, 5 runs (34 atoms): from 22 s to 33 s (both of those: 3×3×3 k-mesh, spin-polarised) on 4 vCPUs (AMD EPYC), summing to 2.3 min.", "r²SCAN+U single point, 13 runs (spin-polarised): from 13 s (34 atoms, 54 k-points, light settings) to 38 s (34 atoms, 256 k-points) on 16 vCPUs (AMD EPYC), summing to 4.5 min.", "r²SCAN+U search for the lowest filling of the orbitals (34 atoms, 2×2×2 k-mesh, spin-polarised, light settings): 11 min on 16 vCPUs (AMD EPYC).", "r²SCAN+U search for the lowest filling of the orbitals (34 atoms, 2×2×2 k-mesh, spin-polarised, light settings): 32 s on 4 vCPUs (AMD EPYC).", "r²SCAN+U relaxation, 3 runs (34 atoms, spin-polarised): from 18 s (3×3×3 k-mesh, 5 steps) to 30 s (5×5×5 k-mesh, 2 steps) on 16 vCPUs (AMD EPYC), summing to 74 s.", "r²SCAN+U single point with band energies, 2 runs (34 atoms, 5×5×5 k-mesh, spin-polarised): 29 s (bands at 20 k-points) and 31 s (bands at 23 k-points) on 16 vCPUs (AMD EPYC).", "Together these used 5.0 vCPU-hours."]}}